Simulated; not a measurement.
{"formula": "K2MoOS3", "space_group": "Pnma", "property": "refractive index and optical absorption", "method": {"name": "r²SCAN+rVV10 by independent particles, moved to HSE06's gap, without excitons, local fields, phonons or spin–orbit coupling", "program": "dft", "known_error": "In our tests on 54 crystals with direct gaps over 1.2 eV, it missed the refractive index measured below the gap by 3% on average, while Abbe numbers were about a quarter too high, and absorption near the edge was often only half the measured."}, "notes": ["The onsets share the error of HSE06's gap. In our tests on 25 oxides of early transition metals to which it gave 2 to 4 eV, HSE06 missed the measured gap, mostly an edge of absorption, by 0.4 eV on average, and was usually too wide.", "The remaining notes are on the crystal's structure and ground state.", "The gap in r²SCAN+rVV10 is typically 20 to 30% too narrow, by our tests."], "values": {"refractive_index_at_long_wavelengths": 2.22, "electronic_permittivity": 4.94, "refractive_index_at_589_nm": 2.46, "refractive_index_at_589_nm_by_polarisation": {"along a": 2.56, "along b": 2.62, "along c": 2.15}, "birefringence_at_long_wavelengths": 0.267, "birefringence_at_589_nm": 0.469, "abbe_number": null, "onset_of_direct_absorption_at_1_per_μm_eV": 2.57, "onset_above_band_gap_eV": 0.11, "onset_of_direct_absorption_at_10_per_μm_eV": 2.94, "direct_absorption_at_589_nm_per_μm": 0, "efficiency_of_an_ideal_solar_cell_0.5_μm_thick_by_direct_absorption_percent": 11.1}, "structure": {"cell": {"a": 9.014, "b": 6.993, "c": 11.16}, "sites": [["K", "4c", 0.049, 0.25, 0.1912], ["K", "4c", 0.3431, 0.25, 0.8729], ["Mo", "4c", 0.2611, 0.25, 0.5443], ["O", "4c", 0.2454, 0.25, 0.3893], ["S", "4c", 0.4958, 0.25, 0.5986], ["S", "8d", 0.1523, 0.5028, 0.6217]], "relaxed_in": "r²SCAN+rVV10", "starting_structure": "a calculated one from the Open Quantum Materials Database"}, "ground_state": {"method": "r²SCAN+rVV10", "program": "dft", "energy_above_hull_meV_per_atom": 11, "magnetic_order": "none"}, "notes_on_the_results": {"notes": ["Every transition is moved up by 0.58 eV, which makes the least direct gap 2.45 eV, as in HSE06. That is also its band gap.", "The transition across r²SCAN+rVV10's least direct gap, at Γ, is forbidden or nearly so: its Kane energy 2|p|²/m is under 0.01 eV. The first transition at that point whose mean Kane energy is 1 eV or more lies 0.89 eV higher.", "Some polarisation reaches 1 per μm at 2.53 eV, and at 2.98 eV all of them do, a spread of 0.45 eV. By axis, it is first reached at 2.90 eV along a, 2.53 eV along b and 2.98 eV along c.", "Up to 9 eV, the mean ε₂, smoothed by 0.1 eV, has peaks of 6.4 at 3.5 eV, 5.5 at 5.4 eV and 4.4 at 6.8 eV.", "The mean index rises by 0.3624 from 656 to 486 nm, for an Abbe number of 4.0, which doesn't count, since the crystal absorbs at or near those wavelengths.", "Sunlight (AM1.5G) offers 6.8 mA/cm² above the band gap of 2.45 eV, of which a film 500 nm thick on a mirror, with no reflection at its front, absorbs 5.6. With only the radiative loss of a perfect absorber with that gap, a film's efficiency would be 11.1%."]}, "run_times": {"this_property": ["HSE06 single point with band energies (28 atoms, 18 k-points, bands at 7 k-points): 31 s on 32 vCPUs (Intel Xeon).", "r²SCAN+rVV10 single point with independent-particle optics (28 atoms, 24 k-points, 12-point k-mesh for the optics, 260 bands, k·p interpolation between the k-points): 4.0 min on 4 vCPUs (Intel Xeon).", "r²SCAN+rVV10 single point with independent-particle optics (28 atoms, 24 k-points, 1 k-point for the optics, 69 empty bands): 34 s on 16 vCPUs (Intel Xeon).", "Together these used 42 vCPU-minutes."]}}